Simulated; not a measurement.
{"formula": "Ba2BiIrO6", "space_group": "Fm-3m", "property": "vacancy", "of": {"defect": "O vacancy", "charge": 0}, "method": {"name": "r²SCAN supercell, relaxed in a fixed cell", "program": "dft", "known_error": "In 25 pure metals the vacancy's energy was 0.3 eV from the measured one on average and up to 1.1 eV off, and O's in twelve oxides 0.8 eV and up to 1.9; no alloy or metallic compound was checked, and of magnetic compounds only two oxides, whose O vacancies were 0.3 and 0.9 eV too high."}, "notes": ["The values leave out spin–orbit coupling.", "The remaining notes are on the crystal's structure and ground state.", "Without a U, r²SCAN can turn an insulating oxide or halide with moments into a metal.", "The magnetic orders were compared without spin–orbit coupling, which is strong on Ir, and can change which is lowest.", "r²SCAN can give a metal moments that are too large, or that the real one lacks, and can choose the wrong order."], "caution": "The crystal's structure or ground state is in some doubt; see the notes after the results.", "structure": {"cell": {"a": 8.498}, "sites": [["Ba", "8c", 0.25, 0.25, 0.25], ["Bi", "4a", 0, 0, 0], ["Ir", "4b", 0.5, 0.5, 0.5], ["O", "24e", 0.2683, 0, 0]], "relaxed_in": "r²SCAN", "starting_structure": "a calculated one from the Materials Project"}, "values": {"formation_energy_with_its_atom_put_in_its_element_eV": null, "element_as": null, "change_of_net_moment_muB": null}, "ground_state": {"method": "r²SCAN", "program": "dft", "energy_above_hull_meV_per_atom": 26, "magnetic_order": "ferromagnetic"}, "notes_on_the_results": {"notes": ["Its energy isn't settled. The crystal itself has a lower form, into which the defect lets it relax. With the atom put back, the supercell of 60 atoms relaxes to 7 meV per atom under the crystal, or 0.42 eV in all. There O has moved furthest, by 0.34 Å, and to within 0.1 Å the space group is Cm. In a metal, so small a gain may come from the sampling of k-points. In a supercell of 60 atoms that repeats every 10.4 Å, the calculation gave 2.83 eV for the vacancy, against O₂ molecules. The vacancy is set against the supercell relaxed without it, which lies 0.42 eV under the undistorted crystal. A lone vacancy's energy in this crystal may be very different, so nothing here counts as a value. A learned potential (PET-OMat) finds the crystal itself ready to distort, as DFT does, so DFT started from the undistorted crystal. Other minima weren't looked for, and one may be lower.", "The remaining notes are on the crystal's structure and ground state.", "Another structure of this formula, one from the Materials Project in space group P-1, lies 5 meV per atom below the crystal.", "The Ir ions lie on a symmetry axis and, by a rough count from the net moment, may have their d level partly filled. Uniform strains that split it led to no clearly lower state, but no run started from a Jahn–Teller distortion that alternates from ion to ion. So r²SCAN could have missed a gap that needs such a distortion, or an order of the orbitals or charges.", "Spin–orbit coupling takes the ground state's density of states at the Fermi level from 0.41 to 0.18 per eV per atom."]}, "run_times": {"this_property": ["The learned potential PET-OMat, relaxations of a supercell with a vacancy (59 atoms, 1 defect position): 1.9 min on 16 vCPUs (AMD EPYC).", "r²SCAN relaxation in a fixed cell, 2 runs (3×3×3 k-mesh, spin-polarised): 4.1 min (60 atoms, 10 steps) and 11 min (59 atoms, 20 steps) on 16 vCPUs (Intel Xeon).", "r²SCAN single point, 2 runs (10 atoms, spin-polarised): 32 s (162 k-points) and 1.9 min (1,080 k-points) on 4 vCPUs (Intel Xeon).", "r²SCAN single point, 2 runs (180 k-points, spin-polarised): 6.2 min (60 atoms) and 9.7 min (59 atoms) on 16 vCPUs (Intel Xeon).", "Together these used 9.0 vCPU-hours.", "Its runs, timed or not, include those on the perfect crystal, but not any shared ones behind its element's energy."]}}